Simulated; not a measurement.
{"formula": "Ag3P11", "space_group": "Cm", "property": "point defect", "of": {"defect": "Si on P's site", "site": ["P", "4b", 0.3333, 0.2775, 0.2676]}, "method": {"name": "DD-RSH-CAM supercell at one k-point, with the atoms held where r²SCAN left them after a search in PBEsol, and corrected for its size", "program": "VASP 6.6.1, with our DFT code for the band gap and the permittivities, and pydefect 0.10.1 for the correction", "known_error": "Four deep acceptors' levels were 0.4 to 1.2 eV deeper than measured."}, "notes": ["Only the nearest neighbours are listed, so longer bonds may be left out."], "caution": "Some of these results are doubtful; see the notes after them.", "structure": {"cell": {"a": 13.049, "b": 7.587, "c": 6.637, "beta": 118.92}, "sites": [["Ag", "2a", 0, 0, 0], ["Ag", "2a", 0.2921, 0, 0.0269], ["Ag", "2a", 0.589, 0, 0.7982], ["P", "2a", 0.0832, 0, 0.7245], ["P", "2a", 0.4917, 0, 0.0485], ["P", "2a", 0.8104, 0, 0.0399], ["P", "4b", 0.0209, 0.2443, 0.5272], ["P", "4b", 0.0802, 0.2713, 0.2622], ["P", "4b", 0.2627, 0.3507, 0.498], ["P", "4b", 0.3333, 0.2775, 0.2676]], "relaxed_in": "r²SCAN", "starting_structure": "a measured one from the Crystallography Open Database"}, "values": {"host_band_gap_eV": 1.47, "stable_charges": [0, -1], "transition_levels": [{"charges": "0/-1", "above_valence_band_eV": null, "below_conduction_band_eV": null}]}, "ground_state": {"method": "r²SCAN", "program": "our DFT code", "energy_above_hull_meV_per_atom": 0, "magnetic_order": "none"}, "notes_on_the_results": {"notes": ["Charges from +1 to −1 were calculated, in a supercell of 56 atoms whose images lie 10.1 Å apart. There, at one mean-value k-point, away from Γ, VASP relaxed ten defect structures with PBEsol, and then, with r²SCAN, the best at each charge that the defect held. A relaxation stops, often at its first step in the second functional, once it is predicted to gain under 4 meV more in the first or 8 meV in the second, and that gain is counted. One that runs out of steps may have up to 50 meV left. The size correction (after Kumagai and Oba) uses a static permittivity of 10.5 to 11.4 by axis. Of three sites it is on the one that is lowest at a charge of −1, by 0.36 and 0.36 eV in PBEsol. Its other charges were started only there, and on another site its levels may differ. Of the seven sites that P has, only three were calculated.", "VASP then ran DD-RSH-CAM on two of the defect's structures and on the perfect cell, with the atoms held. Those are the states that were stable in r²SCAN or might become so, and the hybrid hasn't tested any other charge. The valence-band top is the perfect cell's highest level, moved by r²SCAN's step from its k-point to the true top, and the gap of 1.5 eV is DD-RSH-CAM's by our DFT code. DD-RSH-CAM's share of exact exchange falls from 100% at short range to 10% at long range, which is the inverse of the crystal's electronic permittivity, and is half way between at 0.4 Å.", "A carrier that is widely spread in r²SCAN isn't shown to be localised in the hybrid. In so small a cell its exchange with itself and the size correction then make its level too deep, so that isn't settled. In our tests such acceptors came out 0.15 to 0.35 eV deeper than measured.", "As the Fermi level rises through the gap, the defect's charge goes from 0 to −1. (0/−1) isn't settled, and came out 0.17 eV above the valence-band top and 1.29 eV below the conduction-band bottom. No positive state was found to be stable in the gap.", "Counting from the valence-band top, the study from r²SCAN's energies, in HSE06's gap of 1.4 eV, has (0/−1) shallow, about 0.042 eV from the valence-band top by a hydrogen-like model.", "At a charge of −1, it has 3 P at 2.24 to 2.27 Å and 1 Ag at 2.46 Å, where P had 3 P at 2.19 to 2.22 Å and 1 Ag at 2.54 Å. At a charge of 0, with one unpaired electron and 48% of the atoms' spin on one Si, one Ag and one P, it has 3 P at 2.25 Å and 1 Ag at 2.51 Å, where P had 3 P at 2.19 to 2.22 Å and 1 Ag at 2.54 Å.", "The remaining notes are on the crystal's structure and ground state.", "At its size, the gap in r²SCAN is typically 20 to 40% too narrow, by our tests, and can be under half the real one."]}, "run_times": {"this_property": ["Our DFT code, r²SCAN DFPT permittivity and Born charges with their ground state (14 atoms, 75 k-points, further k-points of its own for the field's response): 61 s on 16 vCPUs (AMD EPYC).", "Our DFT code, RPA@r²SCAN dielectric matrix at one q-point with its ground state (14 atoms, 2 k-points, 1,200 empty bands, 150 eV screening cutoff): 37 s on 16 vCPUs (Intel Xeon).", "Our DFT code, DD-RSH-CAM single point (14 atoms, 48 k-points): 2.5 min on 16 vCPUs (Intel Xeon).", "Our DFT code, DD-RSH-CAM's screened stand-in single point with band energies (14 atoms, 48 k-points, bands at 2 k-points): 1.7 min on 16 vCPUs (AMD EPYC).", "Our DFT code, r²SCAN single point (14 atoms, 30 k-points): 5 s on 4 vCPUs (AMD EPYC).", "Our DFT code, HSE06 single point with band energies (14 atoms, 48 k-points, bands at 2 k-points): 5.2 min on 16 vCPUs (Intel Xeon).", "Our DFT code, r²SCAN single point with band energies (14 atoms, 75 k-points, bands at 4 k-points): 10 s on 4 vCPUs (AMD EPYC).", "Our DFT code, r²SCAN DFPT Γ-point phonons, permittivity and Born charges with their ground state (14 atoms, 75 k-points, further k-points of its own for the field's response): 99 s on 16 vCPUs (AMD EPYC).", "pydefect, finite-size charge corrections, 11 runs: 2 to 3 s each on 4 vCPUs (AMD EPYC), summing to 24 s.", "Its runs, timed or not, include those on the perfect crystal, and the semilocal search for the defect's structures."]}}